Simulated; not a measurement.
{"material": "amorphous SiO₂/largely crystalline HfO₂ with an oxide layer of 75% In and 25% Ti", "family": "dipole layers between amorphous silica and largely crystalline hafnia", "design": {"dopant": "In", "codopant": "Ti", "share": 25}, "added_cations_1e14_per_cm2": {"In": 5.44, "Ti": 1.81}, "method": "Learned potentials made this structure. NEP89 quenched the two films, and PET-MAD relaxed them, and then, with every mass set to 25 u, melted the middle of the stack at 5000 K, held it at 3200 K for 4.5 ps, cooled it to 1400 K in 9 ps and then to 100 K, and relaxed it. r²SCAN at 500 eV (PAW, Γ point, dipole correction) then relaxed it for up to 12 steps, towards 0.12 eV/Å. Atoms tagged 0 stayed where the potentials put them, and those tagged 2 moved as one body. The undoped stacks' and crystalline oxides' values were calculated beforehand in the DFT code, with the same PAW files. A threshold shift is the vacuum step of a blank, which is the same stack with a layer of HfO₂, less this stack's.", "check_against_measurements": "This method missed its check: for six elements, differences between mean shifts were 0.32 V off, where 0.25 was allowed and predicting no change gives 0.44. That supports a large change's direction, and not its size. The other quantities are unchecked. No measured shift was compared for In. Measured with Ti alone, in other stacks: about +0.25 V for 1 nm of its oxide (Maeng et al., Applied Physics Letters 96, 082905, 2010).", "limits": "There is no silicon channel, gate metal or fixed charge, and the layer was put at the interface by hand. The potentials have no explicit long-range electrostatics. PET-MAD's energies favour large dipoles more than r²SCAN's do, so it probably exaggerates differences between layers. The slab's free faces can set its gap. The melt's height is fixed by an assumed volume for each oxide, which the added thickness mostly repeats.", "note": "This is one small glass. Its step scatters from glass to glass by 0.6 to 1.2 V, depending on the layer, so only the mean of many is a prediction. A state's shares are as the DFT code divides it among the atoms, and another division would give other shares.", "zero_of_the_shifts": "The blank only adds HfO₂ to HfO₂, which should shift nothing, yet its vacuum step lies 0.26 ± 0.05 V from that of the stack with no layer, for an unknown cause. So the zero of these shifts is unsure by about that much, and those from the blank were mostly more negative than the measured ones. This layer's mean shift is negative from the blank and positive from the stack with no layer, so the calculation doesn't show which way it moves a threshold.", "threshold_shift_of_all_cells_V": {"mean": -0.043, "standard_error": 0.065, "cells": 127, "mean_from_the_stack_with_no_layer": 0.22}, "r2SCAN": {"vacuum_step_hafnia_less_silica_eV": -0.375, "slab_gap_eV": 2.52, "highest_filled_state_shares": {"O": 0.94, "Si": 0.0, "Hf": 0.06, "In": 0.0, "Ti": 0.0}, "lowest_empty_state_shares": {"O": 0.48, "Si": 0.02, "Hf": 0.04, "In": 0.27, "Ti": 0.2}, "threshold_shift_V": -1.213, "largest_force_left_eV_per_angstrom": 0.101, "dopants": {"In": {"effective_coordination_number": 4.58, "oxygen_bond_angstrom": 2.12, "share_of_its_oxygens_on_Si": 0.4, "share_of_its_oxygens_on_Hf": 0.65}, "Ti": {"effective_coordination_number": 4.66, "oxygen_bond_angstrom": 1.887, "share_of_its_oxygens_on_Si": 0.56, "share_of_its_oxygens_on_Hf": 0.33}}, "Si_O_Si_bridges": 40, "oxygens_on_one_Si": 16, "O_O_bonds": 0}, "structure_from_the_learned_potentials": {"cell_angstrom": [10.5, 10.5, 29.0], "elements": "O Si O O Si O O O O O O O Si Si O O Si Si O O Si O O O O O O Si Si O Si Si O Si Si Si O Si O O O Si Si O O O O O Si Si O O Si Si O O O O O O Si O O O O Si O O O O Si O O O O Hf O O Hf O O O O O O O Hf O O O O O O Hf O O O O Hf O O O Hf Hf O O Hf Hf O O O O O O O O Hf O Hf O Hf Hf O Hf O Hf O Hf O Hf Hf O Hf O O Hf O Hf Hf O O Hf O Hf O O In O O O In In O O O In O Ti In O In O O O Ti", "tags": "111010100010011100000100100111111011000101011111000100100001010010110010122222112211112221212122112212111122211111121222122221212111212122211211111111111111111111111", "positions_angstrom": [[2.791, 5.816, 9.876], [1.462, 0.568, 12.447], [9.132, 2.295, 11.722], [10.174, 3.996, 5.246], [8.739, 2.752, 10.236], [6.128, 1.006, 5.724], [3.374, 4.125, 12.907], [4.032, 7.667, 8.348], [0.287, 7.834, 7.562], [8.171, 8.088, 7.912], [2.162, 9.237, 15.912], [9.475, 1.37, 5.638], [5.433, 10.312, 6.618], [3.431, 4.383, 9.556], [9.433, 8.666, 9.964], [7.463, 3.757, 10.296], [9.619, 8.668, 8.312], [2.504, 10.096, 6.88], [2.319, 4.42, 5.625], [2.261, 8.677, 6.078], [0.765, 8.012, 6.018], [7.272, 7.07, 10.063], [1.303, 0.606, 6.507], [10.314, 9.224, 5.407], [8.629, 7.789, 12.342], [5.412, 8.695, 6.301], [7.575, 3.194, 5.548], [7.874, 7.035, 13.588], [1.391, 7.987, 16.632], [4.931, 4.343, 10.18], [5.999, 3.281, 10.762], [9.292, 1.605, 13.152], [9.973, 3.725, 9.761], [4.936, 7.294, 7.043], [3.429, 7.278, 9.837], [2.099, 3.629, 11.975], [6.409, 2.52, 7.85], [6.594, 1.3, 8.912], [6.242, 6.45, 7.49], [2.527, 3.348, 10.426], [8.523, 5.543, 8.47], [8.1, 8.247, 10.866], [10.264, 0.127, 6.291], [8.153, 1.418, 9.446], [0.825, 4.537, 12.2], [8.595, 2.185, 18.228], [6.006, 3.328, 12.378], [6.911, 9.338, 11.184], [9.132, 2.937, 5.955], [0.816, 5.0, 5.878], [6.099, 10.469, 8.101], [1.525, 0.3, 10.839], [6.217, 2.586, 6.225], [9.75, 4.507, 8.344], [8.809, 5.891, 14.18], [9.269, 3.171, 7.559], [0.504, 5.069, 7.476], [4.152, 6.164, 6.167], [0.719, 6.55, 5.314], [4.056, 10.042, 10.717], [3.755, 4.588, 6.398], [6.442, 6.567, 13.001], [2.544, 9.824, 8.472], [3.454, 4.271, 7.961], [7.937, 0.78, 13.572], [7.463, 6.754, 8.483], [1.123, 6.776, 15.576], [5.699, 1.77, 10.204], [3.888, 0.28, 6.478], [4.923, 3.544, 5.899], [2.566, 9.813, 10.081], [9.679, 10.195, 7.754], [6.607, 0.74, 19.563], [2.686, 2.433, 21.734], [10.46, 2.425, 21.928], [4.09, 7.675, 22.224], [2.718, 0.676, 23.685], [7.97, 0.677, 23.685], [0.025, 2.42, 19.148], [7.123, 9.372, 17.484], [10.454, 5.922, 21.933], [7.964, 4.176, 23.699], [1.115, 0.581, 18.729], [1.704, 4.267, 15.043], [4.831, 9.666, 16.112], [6.714, 4.541, 19.866], [9.337, 4.172, 22.224], [2.714, 4.174, 23.694], [0.279, 0.67, 23.743], [4.05, 4.397, 20.191], [2.677, 5.919, 21.737], [4.782, 9.107, 13.464], [7.927, 5.919, 21.738], [5.603, 6.09, 19.528], [7.937, 2.435, 21.738], [10.46, 9.42, 21.925], [3.516, 3.534, 16.582], [4.44, 6.12, 15.362], [1.428, 2.424, 23.316], [7.967, 7.673, 23.689], [3.978, 7.271, 20.069], [5.525, 7.679, 23.754], [2.765, 5.553, 16.29], [8.859, 2.431, 16.282], [9.223, 8.316, 19.835], [9.295, 3.704, 20.081], [4.09, 4.176, 22.223], [6.679, 2.428, 23.321], [5.206, 9.424, 21.932], [3.803, 1.236, 18.519], [9.535, 0.577, 20.131], [9.655, 0.428, 15.92], [1.258, 7.6, 20.025], [3.961, 5.338, 18.05], [5.246, 3.623, 14.825], [0.275, 7.673, 23.749], [3.158, 2.8, 14.709], [5.53, 0.676, 23.746], [9.342, 7.671, 22.221], [5.523, 4.176, 23.752], [0.394, 9.318, 19.675], [4.096, 0.678, 22.22], [2.715, 7.672, 23.691], [6.674, 5.925, 23.324], [5.211, 2.428, 21.931], [7.394, 2.745, 19.731], [5.203, 5.927, 21.938], [2.464, 6.108, 19.647], [2.684, 9.423, 21.736], [3.539, 3.167, 18.659], [5.813, 4.406, 16.688], [6.471, 7.827, 19.837], [1.426, 9.42, 23.316], [9.538, 2.802, 14.258], [7.936, 9.423, 21.736], [0.99, 0.408, 16.732], [0.272, 4.171, 23.75], [9.347, 0.672, 22.218], [6.677, 9.424, 23.318], [0.346, 8.893, 17.522], [10.458, 0.502, 13.029], [1.423, 5.92, 23.32], [7.443, 8.083, 14.844], [7.544, 9.38, 19.608], [1.629, 3.834, 19.066], [2.343, 10.013, 13.238], [5.124, 5.144, 13.326], [6.288, 6.244, 17.503], [2.292, 7.064, 17.66], [4.409, 1.205, 14.099], [10.499, 4.869, 14.027], [5.824, 7.865, 16.352], [1.956, 2.141, 12.745], [4.58, 7.38, 10.988], [0.277, 2.431, 17.071], [5.592, 0.672, 17.646], [7.665, 4.014, 16.191], [5.167, 8.964, 11.689], [6.3, 1.976, 13.988], [2.352, 1.176, 15.48], [7.93, 9.947, 15.536], [6.976, 1.306, 15.978], [2.217, 8.242, 10.31], [5.747, 2.976, 18.069], [3.622, 10.063, 14.603]]}, "structure_after_r2SCAN": {"cell_angstrom": [10.5, 10.5, 29.0], "elements": "O Si O O Si O O O O O O O Si Si O O Si Si O O Si O O O O O O Si Si O Si Si O Si Si Si O Si O O O Si Si O O O O O Si Si O O Si Si O O O O O O Si O O O O Si O O O O Si O O O O Hf O O Hf O O O O O O O Hf O O O O O O Hf O O O O Hf O O O Hf Hf O O Hf Hf O O O O O O O O Hf O Hf O Hf Hf O Hf O Hf O Hf O Hf Hf O Hf O O Hf O Hf Hf O O Hf O Hf O O In O O O In In O O O In O Ti In O In O O O Ti", "tags": "111010100010011100000100100111111011000101011111000100100001010010110010122222112211112221212122112212111122211111121222122221212111212122211211111111111111111111111", "positions_angstrom": [[2.807, 5.79, 9.886], [1.455, 0.484, 12.415], [9.215, 2.234, 11.669], [10.174, 3.996, 5.246], [8.76, 2.731, 10.223], [6.128, 1.006, 5.724], [3.386, 4.018, 12.87], [4.032, 7.667, 8.348], [0.287, 7.834, 7.562], [8.171, 8.088, 7.912], [2.119, 9.043, 15.826], [9.475, 1.37, 5.638], [5.433, 10.312, 6.618], [3.443, 4.357, 9.558], [9.439, 8.658, 9.96], [7.479, 3.726, 10.314], [9.619, 8.668, 8.312], [2.504, 10.096, 6.88], [2.319, 4.42, 5.625], [2.261, 8.677, 6.078], [0.765, 8.012, 6.018], [7.276, 7.064, 10.057], [1.303, 0.606, 6.507], [10.314, 9.224, 5.407], [8.623, 7.757, 12.323], [5.412, 8.695, 6.301], [7.575, 3.194, 5.548], [7.864, 6.928, 13.517], [1.323, 7.802, 16.533], [4.945, 4.314, 10.173], [6.01, 3.255, 10.768], [9.306, 1.534, 13.1], [9.981, 3.724, 9.75], [4.936, 7.294, 7.043], [3.437, 7.256, 9.834], [2.108, 3.551, 11.946], [6.409, 2.52, 7.85], [6.594, 1.3, 8.912], [6.242, 6.45, 7.49], [2.544, 3.295, 10.393], [8.523, 5.543, 8.47], [8.102, 8.243, 10.858], [10.264, 0.127, 6.291], [8.156, 1.409, 9.425], [0.842, 4.469, 12.166], [8.559, 2.002, 18.139], [6.015, 3.27, 12.377], [6.927, 9.344, 11.153], [9.132, 2.937, 5.955], [0.816, 5.0, 5.878], [6.099, 10.469, 8.101], [1.505, 0.264, 10.803], [6.217, 2.586, 6.225], [9.75, 4.507, 8.344], [8.814, 5.794, 14.094], [9.269, 3.171, 7.559], [0.504, 5.069, 7.476], [4.152, 6.164, 6.167], [0.719, 6.55, 5.314], [4.055, 10.033, 10.7], [3.755, 4.588, 6.398], [6.456, 6.429, 12.918], [2.544, 9.824, 8.472], [3.454, 4.271, 7.961], [7.945, 0.712, 13.477], [7.463, 6.754, 8.483], [1.071, 6.592, 15.462], [5.699, 1.752, 10.198], [3.888, 0.28, 6.478], [4.923, 3.544, 5.899], [2.568, 9.789, 10.074], [9.679, 10.195, 7.754], [6.53, 0.563, 19.46], [2.559, 2.229, 21.628], [10.333, 2.221, 21.823], [3.963, 7.47, 22.118], [2.591, 0.472, 23.579], [7.843, 0.472, 23.58], [-0.044, 2.215, 19.096], [7.123, 9.212, 17.375], [10.327, 5.717, 21.827], [7.837, 3.971, 23.594], [1.06, 0.379, 18.699], [1.7, 4.11, 14.977], [4.767, 9.508, 16.074], [6.613, 4.342, 19.66], [9.21, 3.968, 22.119], [2.587, 3.969, 23.589], [0.152, 0.466, 23.638], [3.959, 4.21, 20.094], [2.55, 5.715, 21.631], [4.794, 9.009, 13.424], [7.8, 5.715, 21.633], [5.526, 5.942, 19.454], [7.81, 2.231, 21.633], [10.333, 9.215, 21.82], [3.452, 3.374, 16.521], [4.434, 5.983, 15.298], [1.3, 2.22, 23.211], [7.84, 7.468, 23.584], [3.869, 7.069, 19.98], [5.398, 7.475, 23.648], [2.757, 5.391, 16.213], [8.856, 2.262, 16.212], [9.148, 8.114, 19.74], [9.207, 3.507, 19.993], [3.963, 3.972, 22.118], [6.552, 2.223, 23.215], [5.079, 9.22, 21.827], [3.714, 1.056, 18.414], [9.412, 0.363, 20.026], [9.673, 0.27, 15.829], [1.161, 7.376, 19.934], [3.941, 5.172, 17.964], [5.227, 3.482, 14.81], [0.148, 7.469, 23.643], [3.15, 2.639, 14.653], [5.403, 0.472, 23.641], [9.215, 7.466, 22.116], [5.396, 3.971, 23.647], [0.332, 9.1, 19.621], [3.969, 0.473, 22.115], [2.588, 7.468, 23.586], [6.547, 5.72, 23.219], [5.084, 2.224, 21.826], [7.319, 2.553, 19.623], [5.076, 5.723, 21.832], [2.366, 5.889, 19.553], [2.557, 9.219, 21.63], [3.466, 2.986, 18.564], [5.822, 4.242, 16.659], [6.362, 7.705, 19.703], [1.299, 9.216, 23.211], [9.552, 2.712, 14.218], [7.809, 9.219, 21.631], [0.989, 0.225, 16.694], [0.145, 3.967, 23.645], [9.22, 0.468, 22.113], [6.55, 9.22, 23.213], [0.295, 8.716, 17.429], [10.46, 0.415, 13.0], [1.296, 5.715, 23.215], [7.417, 7.948, 14.781], [7.496, 9.214, 19.495], [1.556, 3.658, 18.982], [2.348, 9.912, 13.168], [5.109, 5.053, 13.34], [6.254, 6.096, 17.434], [2.201, 6.861, 17.568], [4.419, 1.074, 14.049], [10.529, 4.818, 14.001], [5.827, 7.731, 16.304], [1.962, 2.053, 12.71], [4.601, 7.369, 10.963], [0.268, 2.231, 17.023], [5.533, 0.508, 17.553], [7.658, 3.85, 16.128], [5.176, 8.951, 11.659], [6.306, 1.874, 13.952], [2.363, 0.996, 15.423], [7.946, 9.801, 15.446], [6.983, 1.141, 15.9], [2.225, 8.219, 10.299], [5.686, 2.735, 17.945], [3.603, 9.943, 14.569]]}, "run_times": ["melt and quench of 2 cells with the learned potential PET-MAD, 64 runs (165 atoms): 2,012 to 5,506 s each on 4 vCPUs (AMD EPYC, Intel Xeon).", "r²SCAN relaxation, 127 runs (165 atoms): 102 to 1,129 s each on 16 vCPUs (AMD EPYC, Intel Xeon).", "HSE06 single point, 4 runs (165 atoms): 474 to 1,427 s each on 16 vCPUs (AMD EPYC, Intel Xeon)."]}